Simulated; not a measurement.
{"formula": "Ba2V(BO3)2", "space_group": "C2/m", "property": "dielectric response", "method": {"name": "r²SCAN+U (U = 1 eV on V) finite displacements for the vibrations and the Born charges, by forces and Berry phases, and HSE06 perturbation theory for the electronic permittivity, at 0 K, in its magnetic order and averaged over that order's domains", "program": "dft", "known_error": "In our tests of this method on magnetic insulators in which HSE06 gave a value, most of them with a U, the electronic permittivity was typically 5% from the measured one (12 crystals, whose mean errors reached 10%), and the static one typically 7% (15, many measured at room temperature, whose mean errors reached 21%)."}, "notes": ["Perturbation theory here doesn't take r²SCAN with spin, so the electronic permittivity is HSE06's, on the same structure.", "The indices and the reflectance, at normal incidence, hold well below the gap and above the vibrations, and the polarisability is by Clausius and Mossotti's relation. A single permittivity is a mean over directions, and the single index and the reflectance follow from the mean electronic permittivity. The principal indices are listed lowest first, and the birefringence is their spread.", "Tensors have x along a and y in the plane of a and b, and a Born tensor is that of the atom at its site's listed position, with a row for each direction of the field. An element's sites are numbered in the structure's order.", "The listed frequencies are harmonic, at Γ and transverse, with each degenerate set given once. Stability away from Γ wasn't calculated.", "The remaining notes are on the crystal's structure and ground state.", "In our tests on oxides, the gap in r²SCAN with a U missed measured ones by 0.5 eV on average, and was about as often too wide as too narrow.", "r²SCAN+U can choose the wrong magnetic order, or give one to a crystal that really has none."], "caution": "The crystal's structure or ground state is in some doubt; see the notes after the results.", "structure": {"cell": {"a": 9.407, "b": 5.352, "c": 6.343, "beta": 118.47}, "sites": [["Ba", "4i", 0.2168, 0, 0.6785], ["V", "2a", 0, 0, 0], ["B", "4i", 0.4232, 0, 0.2323], ["O", "4i", 0.2654, 0, 0.1912], ["O", "8j", 0.0033, 0.2767, 0.2511]], "relaxed_in": "r²SCAN+U (U = 1 eV on V)", "starting_structure": "a calculated one from the Open Quantum Materials Database"}, "values": {"static_permittivity": 10.4, "electronic_permittivity": 3.4, "ionic_permittivity": 7.05, "refractive_index": 1.84, "principal_refractive_indices": [1.765, 1.874, 1.889], "birefringence": 0.124, "reflectance_below_the_gap": 0.088, "electronic_polarisability_Å3_per_formula_unit": 14.9, "static_permittivity_tensor": [[9.97, 0, -0.46], [0, 10.2, 0], [-0.46, 0, 11.2]], "electronic_permittivity_tensor": [[3.56, 0, 0.05], [0, 3.51, 0], [0.05, 0, 3.12]], "born_charges_e": [{"site": "Ba", "mean": 2.82, "tensor": [[3.02, 0, 0.02], [0, 2.94, 0], [0.02, 0, 2.5]]}, {"site": "V", "mean": 2.01, "tensor": [[2.08, 0, -0.15], [0, 2.14, 0], [-0.05, 0, 1.8]]}, {"site": "B", "mean": 2.14, "tensor": [[2.88, 0, 0.39], [0, 2.94, 0], [0.35, 0, 0.6]]}, {"site": "O1", "mean": -1.95, "tensor": [[-2.76, 0, -0.3], [0, -1.8, 0], [-0.33, 0, -1.3]]}, {"site": "O2", "mean": -2.01, "tensor": [[-2.09, 0.4, -0.02], [0.37, -2.58, -0.03], [-0.01, -0.05, -1.35]]}], "infrared_active_frequencies_cm-1": [120, 163, 171, 219, 231, 246, 290, 319, 338, 571, 592, 740, 922, 1202, 1218], "permittivity_that_each_adds": [2.32, 1.02, 0.89, 0.11, 0.41, 0.02, 0.71, 0.47, 0.53, 0.01, 0.01, 0.06, 0.0, 0.24, 0.23], "other_optical_frequencies_cm-1": [64, 74, 102, 160, 170, 213, 267, 288, 303, 569, 585, 776, 935, 1188, 1213], "highest_polar_longitudinal_frequency_cm-1": 1339}, "ground_state": {"method": "r²SCAN+U", "program": "dft", "energy_above_hull_meV_per_atom": 0, "magnetic_order": "antiferromagnetic"}, "notes_on_the_results": {"notes": ["Of the 7.05 that the ions add to the mean permittivity, 2.32 comes from the vibration at 120 cm⁻¹ (kinetic energy 41% O, 37% Ba and 14% V), 1.02 from that at 163 cm⁻¹ (37% Ba, 30% V and 27% O) and 0.89 from that at 171 cm⁻¹ (36% Ba, 30% V and 28% O). The polar vibrations' mean frequency, weighted by what each adds and taken over inverse squares, is 165 cm⁻¹.", "The lowest optical vibration's kinetic energy is 60% Ba and 36% O, and the highest one's 75% B and 25% O.", "The structure's symmetry forbids piezoelectricity.", "For comparison, the crystal was relaxed again and calculated wholly in PBEsol, with a U of 2.4 eV on V. Its volume there is 2.2% smaller. Its gap on the k-mesh is then 2.60 eV. That gives a mean electronic permittivity of 3.88 and a static one of 11.2, with the lowest vibration at 70 cm⁻¹. That relaxation, and any run in PBEsol with phonons or Berry phases, count in this record's times, but not in its values.", "The remaining notes are on the crystal's structure and ground state.", "The lowest calculated mixture of competing phases rests on the fitted energy of V, with which that metal's compounds are usually off by 0.1 eV for each of its atoms, and seldom by over 0.3. Alloys and other metal-rich compounds of V are left out in r²SCAN+U, and one of them might lower the mixture."]}, "run_times": {"this_property": ["r²SCAN+U finite-difference Γ-point phonons with their ground state (22 atoms, 60 k-points, spin-polarised): 6.0 min on 16 vCPUs (AMD EPYC).", "r²SCAN+U single point with Berry-phase polarisation, 34 runs (22 atoms, 120 k-points, spin-polarised): 14 to 76 s each on 16 vCPUs, summing to 24 min.", "HSE06 single point (22 atoms, 18 k-points, spin-polarised): 14 s on 16 vCPUs (AMD EPYC).", "HSE06 DFPT permittivity and Born charges with their ground state (22 atoms, 18 k-points, further k-points of its own for the field's response, spin-polarised): 2.0 min on 32 vCPUs (AMD EPYC).", "PBEsol+U single point (22 atoms, 36 k-points, spin-polarised): 20 s on 4 vCPUs (AMD EPYC).", "PBEsol+U single point (22 atoms, 144 k-points, spin-polarised): 25 s on 16 vCPUs (AMD EPYC).", "PBEsol+U relaxation (22 atoms, 36 k-points, spin-polarised, 7 steps): 14 s on 16 vCPUs (AMD EPYC).", "PBEsol+U single point with band energies, 2 runs (22 atoms, 144 k-points, spin-polarised): 25 s (bands at 29 k-points) and 48 s (bands at 147 k-points) on 16 vCPUs (AMD EPYC).", "PBEsol+U DFPT Γ-point phonons, permittivity and Born charges with their ground state (22 atoms, 60 k-points, further k-points of its own for the field's response, spin-polarised): 2.0 min on 16 vCPUs (AMD EPYC).", "Together these used 10 vCPU-hours."]}}